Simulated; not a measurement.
{"formula": "Ni3Rh2", "space_group": "R-3m", "property": "electric field gradients and quadrupole couplings", "method": {"name": "r²SCAN", "program": "our DFT code", "known_error": "In our tests on 74 crystals, none a known magnet or with a U, 83 quadrupole couplings lay typically 10% from the measured ones, but small ones can be far off, and in four salts with nearly degenerate d orbitals Fe's Mössbauer splittings were mostly 1.6 to 3 times too large."}, "notes": ["The gradients are for atoms at rest. Vzz is the tensor's principal value of largest size. A coupling is the size of eQVzz/h, for the isotope's tabulated quadrupole moment Q (Stone, IAEA, INDC(NDS)-0833, 2021). A site's number counts its element's sites in the structure's order.", "The gradients are those of the magnetic state, whose order, uneven filling of the orbitals or slight distortion can give a site a gradient or an asymmetry that the structure's symmetry forbids. Where it makes a site's atoms differ, the largest is given. An NQR line leaves out the hyperfine field of that order, which would split it.", "The remaining notes are on the crystal's structure and ground state.", "r²SCAN can give a metal moments that are too large, or that the real one lacks, and can choose the wrong order."], "caution": "Some of these results are doubtful; see the notes after them.", "values": {"sites": {"Ni1": {"Vzz_1e21_V_per_m2": 0.75, "asymmetry": 0.0, "Vzz_axis": "along c", "isotope": "61Ni", "quadrupole_coupling_size_MHz": 2.93, "highest_NQR_line_MHz": 1.46}, "Ni2": {"Vzz_1e21_V_per_m2": 0.57, "asymmetry": 0.0, "Vzz_axis": "along c", "isotope": "61Ni", "quadrupole_coupling_size_MHz": 2.24, "highest_NQR_line_MHz": 1.12}, "Rh": {"Vzz_1e21_V_per_m2": null}}}, "structure": {"cell": {"a": 2.603, "c": 31.073}, "sites": [["Ni", "3a", 0, 0, 0], ["Ni", "6c", 0, 0, 0.198], ["Rh", "6c", 0, 0, 0.401]], "relaxed_in": "r²SCAN", "starting_structure": "a calculated one from the Alexandria database"}, "ground_state": {"method": "r²SCAN", "program": "our DFT code", "energy_above_hull_meV_per_atom": 43, "magnetic_order": "ferromagnetic"}, "notes_on_the_results": {"notes": ["In 10²¹ V/m², Vzz comes out as −1.47 (asymmetry 0.00) at Rh. That isn't given as a value, since it changes much with the k-points.", "At Ni1, a coarser mesh of k-points changes the gradient by 7%.", "At Ni2, a coarser mesh of k-points changes the gradient by 9%.", "By Löwdin's projections, Ni1's d orbitals hold 8.71 electrons, and dxy + dx²−y² − (dxz + dyz)/2 − dz² is +0.09, with z along the axis of Vzz; Ni2's d orbitals hold 8.74 electrons, and dxy + dx²−y² − (dxz + dyz)/2 − dz² is +0.07, with z along the axis of Vzz. These counts move charge from anions to cations, so they compare only between sites with like neighbours, and to about 0.03 electron. A positive imbalance makes Vzz more positive, but uneven p orbitals, which aren't counted, often outweigh it.", "The gradient at Ni1 and Ni2 is less sure than the known error says. In our repeats of gradients over 0.3 × 10²¹ V/m² that passed our other checks, our DFT code's and VASP's sizes differed by over a quarter at 17 of 48 sites of Ni and 12 of 44 of Ir, against 4% of all others.", "The remaining notes are on the crystal's structure and ground state.", "Another structure of this formula, one from Alexandria in space group Immm, lies 25 meV per atom below the crystal."]}, "run_times": {"this_property": ["Our DFT code, r²SCAN single point with electric field gradients, 2 runs (5 atoms, spin-polarised): 17 s (3,125 k-points) and 31 s (8,192 k-points) on 16 vCPUs (AMD EPYC).", "Our DFT code, r²SCAN single point (5 atoms, 1,600 k-points, spin-polarised): 29 s on 4 vCPUs (AMD EPYC).", "Together these used 15 vCPU-minutes."]}}